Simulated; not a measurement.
{"formula": "Ni3PdPt", "space_group": "C2/m", "property": "relaxed structure and formation energy", "method": {"name": "r²SCAN", "program": "dft", "known_error": "On magnetic metals in our tests, it missed measured formation enthalpies by 0.08 eV per atom and volumes by 2% on average. Its competing phases and elements may have used any of our builds. Put on one zero, their energies agreed within 0.13 meV per atom in nine of ten, but about one magnetic run in fifty ended in another state."}, "notes": ["A learned potential took the relaxation's first steps, and DFT finished it. No distortion of lower symmetry was looked for, except any that an order of spins or orbitals brings, so the crystal may be unstable against one.", "The values with spin–orbit coupling rest on a further run, with no atom moved and the spins started along c. All the others leave it out.", "The hull is built from a list of measured and predicted phases of these elements, in the same method. Most of those were relaxed by a learned potential and then loosely by DFT, which in a few left the potential's cell as it was.", "In our tests the cohesive energies of 22 transition metals missed by 0.4 eV per atom on average, and a compound carries its elements' errors in proportion.", "The states at the Fermi level are averaged over about 0.1 eV.", "A label such as Ni1 counts that element's sites, in the structure's order.", "The formation energy is relative to ferromagnetic fcc Ni, fcc Pd (ferromagnetic in r²SCAN, unlike the real metal; the moments lower that metal by about 10 meV per Pd atom) and fcc Pt.", "Our list of phases has no other structure of this formula, so none was compared.", "r²SCAN can give a metal moments that are too large, or that the real one lacks, and can choose the wrong order."], "values": {"formation_energy_eV_per_atom": 0.015, "energy_above_hull_meV_per_atom": 89, "cohesive_energy_eV_per_atom": 4.73, "band_gap_eV": 0.0, "states_at_fermi_level_per_eV_per_atom": 0.92, "unenhanced_sommerfeld_coefficient_mJ_per_K2_per_mol_of_atoms": 2.16, "density_g_per_cm3": 12.42, "volume_Å3_per_atom": 12.77, "magnetic_order": "ferromagnetic", "kind_of_order_is_decided_in_this_method": true, "net_moment_μB_per_formula_unit": 3.1, "formation_energy_with_spin_orbit_eV_per_atom": 0.017, "band_gap_with_spin_orbit_eV": 0.0, "states_at_fermi_level_with_spin_orbit_per_eV_per_atom": 0.94, "dimensions_of_bonding": 3, "is_polar": false, "nearest_neighbours_Å": {"Ni–Ni": 2.44, "Ni–Pt": 2.54, "Ni–Pd": 2.59}, "neighbours": {"Ni1": "7 Ni at 2.44 to 2.65 Å, 3 Pt (2 at 2.54 and 1 at 2.57 Å) and 2 Pd at 2.84 Å [cuboctahedron]", "Ni2": "5 Ni (2 at 2.45, 1 at 2.63 and 2 at 2.65 Å), 5 Pd (1 at 2.59, 2 at 2.60 and 2 at 2.61 Å) and 1 Pt at 2.60 Å", "Ni3": "10 Ni at 2.44 to 2.65 Å and 2 Pt at 2.55 Å [cuboctahedron]", "Pd": "7 Ni at 2.59 to 2.84 Å, 2 Pd at 2.65 Å and 3 Pt (1 at 2.69 and 2 at 2.75 Å)", "Pt": "6 Ni at 2.54 to 2.60 Å, 2 Pt at 2.65 Å and 3 Pd (1 at 2.69 and 2 at 2.75 Å)"}, "lowest_mixture_of_other_formulas": [{"formula": "Ni3Pt", "space_group": "Pm-3m", "share_of_atoms": 0.667, "formation_energy_eV_per_atom": -0.09, "structure_is_from": "the Materials Project"}, {"formula": "NiPd3", "space_group": "P4/mmm", "share_of_atoms": 0.267, "formation_energy_eV_per_atom": -0.023, "structure_is_by_analogy": true}, {"formula": "NiPt", "space_group": "P4/mmm", "share_of_atoms": 0.067, "formation_energy_eV_per_atom": -0.132, "structure_is_from": "the Materials Project"}], "energy_above_that_mixture_meV_per_atom": 89}, "structure": {"cell": {"a": 8.458, "b": 2.654, "c": 11.407, "beta": 93.91}, "sites": [["Ni", "4i", 0.0968, 0, 0.1349], ["Ni", "4i", 0.1478, 0, 0.5438], ["Ni", "4i", 0.3676, 0, 0.0414], ["Pd", "4i", 0.4303, 0, 0.6471], ["Pt", "4i", 0.1714, 0, 0.7721]], "relaxed_in": "r²SCAN", "before_relaxation": {"source": "a calculated one from the Alexandria database", "space_group": "C2/m", "cell": {"a": 8.594, "b": 2.675, "c": 11.443, "beta": 94.46}, "sites": [["Ni", "4i", 0.0936, 0, 0.1359], ["Ni", "4i", 0.1466, 0, 0.5444], ["Ni", "4i", 0.3668, 0, 0.0401], ["Pd", "4i", 0.4287, 0, 0.6484], ["Pt", "4i", 0.1716, 0, 0.7718]]}}, "run_times": {"relaxation_and_ground_state": ["The learned potential PET-OMat, first guess at the structure, which DFT may not use (10 atoms): 16 s on 4 vCPUs (AMD EPYC).", "r²SCAN single point, 2 runs (10 atoms): 50 s (80 k-points, spin-polarised) and 50 s (405 k-points, light settings) on 4 vCPUs (Intel Xeon).", "r²SCAN single point, 44 runs (spin-polarised): from 12 s to 2.0 min (both of those: 10 atoms, 405 k-points, light settings) on 16 vCPUs, summing to 33 min.", "r²SCAN relaxation, 3 runs (spin-polarised): from 33 s (10 atoms, 300 k-points, 5 steps) to 84 s (20 atoms, 160 k-points, 7 steps) on 16 vCPUs (Intel Xeon), summing to 3.0 min.", "r²SCAN single point, 3 runs (spin-polarised, light settings): from 96 s (10 atoms, 405 k-points) to 14 min (20 atoms, 200 k-points) on 16 vCPUs (Intel Xeon), summing to 25 min.", "r²SCAN single point with band energies, 2 runs (10 atoms, 900 k-points, bands at 232 k-points, spin-polarised): 59 s to 2.4 min each on 16 vCPUs.", "r²SCAN single point with density of states (10 atoms, 150 k-points, 1,200-point k-mesh for the density of states, spin-polarised): 44 s on 16 vCPUs (Intel Xeon).", "r²SCAN+SOC single point with density of states (10 atoms, 150 k-points, 1,200-point k-mesh for the density of states): 4.0 min on 16 vCPUs (Intel Xeon).", "Together these used 19 vCPU-hours."]}}